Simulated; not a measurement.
{"material": "amorphous SiO₂/largely crystalline HfO₂ with an oxide layer of Tb, at 10.9×10¹⁴ cations/cm²", "family": "thinner and thicker dipole layers between amorphous silica and largely crystalline hafnia", "design": {"dopant": "Tb", "codopant": null, "share": 50, "cations": 12}, "added_cations_1e14_per_cm2": {"Tb": 10.88}, "method": "Learned potentials made this structure. NEP89 quenched the two films, and PET-MAD relaxed them, and then, with every mass set to 25 u, melted the middle of the stack at 5000 K, held it at 3200 K for 4.5 ps, cooled it to 1400 K in 9 ps and then to 100 K, and relaxed it. r²SCAN in our DFT code at 500 eV (PAW, Γ point, dipole correction) then relaxed it for up to 12 steps, towards 0.12 eV/Å. Atoms tagged 0 stayed where the potentials put them, and those tagged 2 moved as one body. The undoped stacks' and crystalline oxides' values were calculated beforehand in our DFT code, with the same PAW files. A threshold shift is the vacuum step of a blank, which is the same stack with a layer of HfO₂, less this stack's. The learned potential is poor for open 4f shells, so it melted Y in place of Tb, and only the DFT relaxation tells the two apart. There Tb is trivalent, with its 4f electrons held in the core, so their levels are left out of the gap. The blank's layer has as many cations as this one. What HSE06 adds to the blank is taken from a blank with eight. No cell was tested for whether bonds still join the silica to the hafnia.", "check_against_measurements": "At this dose the method failed its check. With La, Al and Y, mean shifts from the blank were 0.37 V off, where predicting no shift gives 0.29, though the three came out in the measured order. From the stack with no layer, which wasn't the check's zero, they were 0.20 V off. The measured values were interpolated or scaled from other doses, and the other elements and quantities are unchecked at this one. No measured shift was compared for Tb.", "limits": "There is no silicon channel, gate metal or fixed charge, and the layer was put at the interface by hand. The potentials have no explicit long-range electrostatics. PET-MAD's energies favour large dipoles more than r²SCAN's do, so it probably exaggerates differences between layers. The slab's free faces can set its gap. The melt's height is fixed by an assumed volume for each oxide, which the added thickness mostly repeats.", "note": "This is one small glass. Its step scatters from glass to glass by 0.6 to 1.2 V, depending on the layer, so only the mean of many is a prediction. A state's shares are as our DFT code divides it among the atoms, and another division would give other shares.", "caution": "Some of these results are doubtful; see the notes after them.", "zero_of_the_shifts": "The blank only adds HfO₂ to HfO₂, which should shift nothing, yet its vacuum step lies 0.41 ± 0.05 V from that of the stack with no layer, for an unknown cause. So the zero of these shifts is unsure by about that much, and those from the blank were mostly more negative than the measured ones.", "threshold_shift_of_all_cells_V": {"mean": -0.633, "standard_error": 0.089, "cells": 128, "mean_from_the_stack_with_no_layer": -0.223}, "r2SCAN": {"vacuum_step_hafnia_less_silica_eV": -1.102, "slab_gap_eV": 3.949, "highest_filled_state_shares": {"O": 0.93, "Si": 0.0, "Hf": 0.02, "Tb": 0.05}, "lowest_empty_state_shares": {"O": 0.48, "Si": 0.0, "Hf": 0.35, "Tb": 0.17}, "threshold_shift_V": -0.89, "largest_force_left_eV_per_angstrom": 0.445, "dopants": {"Tb": {"effective_coordination_number": 5.64, "oxygen_bond_angstrom": 2.284, "share_of_its_oxygens_on_Si": 0.29, "share_of_its_oxygens_on_Hf": 0.53}}, "Si_O_Si_bridges": 43, "oxygens_on_one_Si": 10, "O_O_bonds": 0}, "structure_from_the_learned_potentials": {"cell_angstrom": [10.5, 10.5, 31.0], "elements": "O O Si O Si Si Si O O O O Si O O O O O O O Si O Si O Si O Si Si O O Si O Si O O O O O Si O O Si O Si Si O O Si O O O O Si Si O O O Si O Si O O O O O O O O Si O Si Si O Hf O O Hf O Hf O O Hf O Hf O O O O O Hf Hf O O Hf O O O O Hf O O Hf O O O O O O O Hf Hf O O O O Hf O Hf O Hf Hf O O Hf Hf Hf O O Hf O O Hf O Hf O O O O Hf O Hf O O O O O Tb Tb Tb O O O Tb O O O Tb O O O O O Tb Tb Tb O O Tb Tb Tb Tb O O O O", "tags": "011100011011011010010101011011011011110001000101111110110001100010011101221111111222212112211211212112111122122121222221122211212222211122112121111111111111111111111111111111", "positions_angstrom": [[1.367, 3.552, 9.109], [1.307, 5.734, 10.767], [6.746, 5.02, 9.67], [7.548, 2.989, 13.067], [2.68, 0.043, 7.314], [1.785, 3.06, 7.613], [7.221, 2.867, 5.998], [3.943, 9.388, 13.167], [9.594, 4.539, 12.41], [1.906, 1.447, 7.546], [6.516, 7.823, 13.934], [3.877, 9.648, 11.595], [5.672, 4.278, 8.701], [1.376, 8.138, 11.713], [4.836, 4.304, 12.847], [3.459, 10.0, 8.66], [6.178, 1.017, 13.972], [0.466, 3.497, 6.688], [2.461, 7.602, 8.64], [0.214, 3.43, 12.816], [6.526, 1.433, 5.597], [1.19, 3.223, 15.836], [8.234, 2.994, 7.35], [6.89, 9.9, 10.724], [9.153, 5.465, 6.62], [4.393, 5.1, 11.513], [7.992, 4.337, 12.243], [6.089, 9.77, 6.831], [10.241, 10.131, 11.687], [10.172, 0.559, 13.027], [8.081, 5.749, 8.938], [1.021, 9.521, 10.947], [0.616, 3.549, 14.362], [5.876, 3.805, 6.211], [1.536, 3.489, 11.877], [3.38, 6.233, 12.293], [5.627, 5.793, 10.66], [1.881, 4.229, 10.483], [10.291, 7.312, 7.933], [7.688, 7.738, 7.408], [4.943, 3.433, 7.521], [0.32, 8.884, 20.015], [8.811, 6.591, 7.741], [9.366, 3.856, 6.468], [3.839, 0.305, 6.166], [3.806, 8.246, 10.761], [5.399, 0.698, 6.563], [3.499, 4.295, 10.432], [7.384, 5.824, 12.689], [9.164, 7.672, 13.296], [1.038, 6.424, 13.496], [1.763, 6.626, 12.057], [7.644, 7.486, 12.803], [5.242, 8.067, 8.621], [7.515, 4.053, 10.721], [0.456, 4.128, 17.016], [3.756, 8.474, 9.192], [8.5, 3.417, 5.078], [6.584, 8.789, 7.998], [5.277, 10.218, 10.952], [5.135, 6.093, 18.286], [1.533, 9.385, 7.017], [3.312, 3.668, 7.311], [7.314, 9.8, 9.047], [7.484, 0.707, 11.508], [0.505, 9.265, 9.41], [5.182, 1.82, 7.753], [10.31, 7.167, 14.377], [8.119, 5.462, 18.047], [7.48, 1.333, 13.041], [1.046, 8.33, 8.196], [2.436, 10.37, 11.169], [8.471, 9.649, 24.387], [4.973, 0.585, 25.915], [6.427, 3.973, 20.018], [1.616, 0.128, 20.52], [1.567, 9.37, 22.279], [4.95, 5.498, 20.336], [8.477, 9.327, 22.173], [5.0, 9.367, 22.274], [10.143, 2.484, 21.861], [10.218, 5.517, 24.106], [1.466, 4.398, 24.391], [3.221, 0.261, 24.103], [3.219, 5.509, 24.097], [1.438, 6.833, 21.932], [10.221, 0.266, 24.095], [6.69, 9.16, 20.177], [1.611, 5.364, 20.546], [6.721, 6.985, 25.488], [1.469, 0.583, 25.916], [5.61, 4.565, 15.54], [4.96, 0.109, 20.697], [1.466, 3.025, 25.866], [3.42, 1.321, 20.074], [0.409, 8.419, 15.203], [4.966, 3.027, 25.869], [10.043, 6.038, 17.379], [3.218, 2.983, 23.909], [6.764, 6.566, 20.236], [6.625, 2.856, 21.742], [8.468, 5.837, 25.922], [7.979, 2.599, 17.338], [1.416, 4.134, 22.163], [3.241, 4.117, 20.172], [1.282, 7.082, 17.594], [10.219, 8.24, 23.909], [6.72, 8.238, 23.905], [6.846, 7.863, 21.794], [10.22, 6.987, 25.494], [4.97, 5.836, 25.911], [4.961, 6.866, 21.906], [10.221, 2.99, 23.908], [8.388, 4.053, 22.239], [3.221, 6.982, 25.484], [3.22, 8.234, 23.9], [10.221, 1.733, 25.489], [6.722, 0.266, 24.098], [6.721, 1.731, 25.493], [3.277, 2.783, 21.718], [1.621, 1.654, 21.922], [8.471, 0.584, 25.915], [1.47, 9.648, 24.387], [3.22, 1.732, 25.494], [10.328, 8.083, 21.773], [4.96, 4.177, 22.204], [8.469, 8.279, 25.861], [3.235, 7.978, 21.765], [4.969, 8.277, 25.859], [8.472, 3.025, 25.863], [4.969, 4.394, 24.39], [6.721, 5.513, 24.099], [8.47, 4.4, 24.393], [3.157, 6.659, 20.073], [8.192, 1.582, 21.934], [8.722, 6.883, 21.739], [1.472, 8.277, 25.86], [4.971, 9.648, 24.387], [4.99, 1.599, 22.063], [8.302, 0.109, 20.539], [1.472, 5.836, 25.917], [9.704, 6.099, 15.41], [6.715, 2.987, 23.912], [9.965, 3.298, 20.074], [0.966, 0.375, 13.9], [8.532, 5.155, 20.302], [0.275, 9.198, 17.746], [6.831, 0.85, 17.698], [2.812, 3.25, 15.857], [4.011, 7.694, 15.486], [5.156, 2.173, 17.155], [7.025, 7.603, 18.234], [2.451, 9.532, 17.106], [6.12, 9.31, 17.057], [3.372, 9.299, 20.216], [5.45, 9.549, 14.922], [8.829, 0.214, 18.571], [0.857, 1.728, 16.399], [3.824, 0.566, 15.371], [10.038, 2.049, 12.404], [9.082, 7.854, 17.697], [2.946, 1.237, 17.307], [4.706, 2.653, 14.829], [5.034, 6.142, 14.264], [7.337, 8.481, 11.499], [10.178, 0.67, 20.951], [2.284, 9.488, 14.774], [6.381, 4.125, 17.519], [3.333, 7.57, 17.63], [9.982, 2.231, 18.112], [10.491, 5.829, 19.562], [8.695, 0.485, 13.768], [1.137, 0.724, 18.693], [6.556, 1.196, 19.956]]}, "structure_after_r2SCAN": {"cell_angstrom": [10.5, 10.5, 31.0], "elements": "O O Si O Si Si Si O O O O Si O O O O O O O Si O Si O Si O Si Si O O Si O Si O O O O O Si O O Si O Si Si O O Si O O O O Si Si O O O Si O Si O O O O O O O O Si O Si Si O Hf O O Hf O Hf O O Hf O Hf O O O O O Hf Hf O O Hf O O O O Hf O O Hf O O O O O O O Hf Hf O O O O Hf O Hf O Hf Hf O O Hf Hf Hf O O Hf O O Hf O Hf O O O O Hf O Hf O O O O O Tb Tb Tb O O O Tb O O O Tb O O O O O Tb Tb Tb O O Tb Tb Tb Tb O O O O", "tags": "011100011011011010010101011011011011110001000101111110110001100010011101221111111222212112211211212112111122122121222221122211212222211122112121111111111111111111111111111111", "positions_angstrom": [[1.367, 3.552, 9.109], [1.338, 5.837, 10.655], [6.746, 5.036, 9.648], [7.605, 3.048, 13.042], [2.68, 0.043, 7.314], [1.785, 3.06, 7.613], [7.221, 2.867, 5.998], [4.048, 9.421, 13.062], [9.606, 4.628, 12.292], [1.906, 1.447, 7.546], [6.642, 7.906, 13.894], [3.932, 9.729, 11.518], [5.672, 4.278, 8.701], [1.446, 8.223, 11.716], [4.875, 4.314, 12.722], [3.459, 10.0, 8.66], [6.29, 1.052, 13.912], [0.466, 3.497, 6.688], [2.461, 7.602, 8.64], [0.243, 3.553, 12.742], [6.526, 1.433, 5.597], [1.336, 3.438, 15.701], [8.234, 2.994, 7.35], [6.913, 9.956, 10.687], [9.153, 5.465, 6.62], [4.416, 5.135, 11.423], [8.006, 4.394, 12.193], [6.089, 9.77, 6.831], [10.304, 10.224, 11.655], [10.266, 0.682, 12.973], [8.081, 5.749, 8.938], [1.064, 9.586, 10.919], [0.601, 3.703, 14.285], [5.876, 3.805, 6.211], [1.586, 3.631, 11.841], [3.413, 6.262, 12.202], [5.645, 5.859, 10.598], [1.902, 4.317, 10.42], [10.291, 7.312, 7.933], [7.688, 7.738, 7.408], [4.943, 3.433, 7.521], [-0.019, 9.29, 19.871], [8.811, 6.591, 7.741], [9.366, 3.856, 6.468], [3.839, 0.305, 6.166], [3.848, 8.292, 10.753], [5.399, 0.698, 6.563], [3.514, 4.365, 10.327], [7.389, 5.884, 12.617], [9.244, 7.717, 13.071], [1.085, 6.449, 13.392], [1.816, 6.685, 11.967], [7.688, 7.541, 12.711], [5.242, 8.067, 8.621], [7.485, 4.054, 10.699], [0.643, 4.367, 16.879], [3.756, 8.474, 9.192], [8.5, 3.417, 5.078], [6.584, 8.789, 7.998], [5.309, 10.316, 10.864], [5.257, 6.148, 18.054], [1.533, 9.385, 7.017], [3.312, 3.668, 7.311], [7.314, 9.8, 9.047], [7.547, 0.743, 11.467], [0.505, 9.265, 9.41], [5.182, 1.82, 7.753], [10.343, 7.228, 14.191], [8.297, 5.576, 17.882], [7.572, 1.389, 12.986], [1.046, 8.33, 8.196], [2.48, 10.439, 11.113], [8.632, 9.658, 24.061], [5.134, 0.593, 25.588], [6.589, 4.025, 19.762], [1.691, 0.236, 20.252], [1.68, 9.381, 21.881], [5.042, 5.522, 20.083], [8.653, 9.391, 21.875], [5.147, 9.402, 21.918], [10.344, 2.759, 21.529], [10.379, 5.526, 23.78], [1.627, 4.407, 24.065], [3.382, 0.27, 23.777], [3.38, 5.517, 23.77], [1.625, 6.834, 21.738], [10.382, 0.275, 23.769], [6.888, 9.228, 19.852], [1.626, 5.404, 20.29], [6.882, 6.993, 25.162], [1.63, 0.592, 25.59], [5.819, 4.667, 15.323], [5.134, 0.127, 20.342], [1.627, 3.034, 25.539], [3.541, 1.351, 19.814], [0.423, 8.477, 15.026], [5.127, 3.035, 25.543], [10.078, 6.199, 17.119], [3.379, 2.991, 23.583], [6.842, 6.648, 19.982], [6.821, 2.792, 21.405], [8.629, 5.846, 25.596], [8.217, 2.775, 17.229], [1.597, 4.176, 21.916], [3.334, 4.159, 19.912], [1.293, 7.213, 17.51], [10.38, 8.248, 23.582], [6.881, 8.247, 23.578], [6.919, 7.96, 21.506], [10.381, 6.996, 25.167], [5.131, 5.844, 25.584], [5.044, 6.893, 21.622], [10.382, 2.999, 23.582], [8.609, 4.051, 21.906], [3.382, 6.99, 25.158], [3.381, 8.243, 23.574], [10.382, 1.742, 25.163], [6.883, 0.274, 23.771], [6.882, 1.74, 25.167], [3.44, 2.804, 21.419], [1.724, 1.686, 21.664], [8.632, 0.592, 25.589], [1.631, 9.657, 24.06], [3.381, 1.74, 25.167], [10.388, 7.956, 21.402], [5.115, 4.164, 21.884], [8.63, 8.287, 25.535], [3.333, 8.004, 21.436], [5.13, 8.285, 25.532], [8.633, 3.034, 25.537], [5.13, 4.402, 24.064], [6.882, 5.522, 23.773], [8.631, 4.409, 24.067], [3.226, 6.675, 19.777], [8.472, 1.602, 21.594], [8.681, 6.914, 21.699], [1.633, 8.286, 25.533], [5.132, 9.656, 24.061], [5.164, 1.598, 21.722], [8.679, 0.104, 20.203], [1.633, 5.845, 25.591], [9.678, 6.165, 15.195], [6.876, 2.995, 23.586], [10.554, 3.91, 19.822], [1.046, 0.51, 13.856], [8.625, 5.342, 20.116], [0.303, 9.344, 17.406], [7.036, 0.983, 17.446], [2.948, 3.474, 15.603], [4.099, 7.75, 15.347], [5.323, 2.298, 16.899], [7.064, 7.718, 18.006], [2.546, 9.579, 16.791], [6.094, 9.463, 16.962], [3.497, 9.314, 19.829], [5.489, 9.627, 14.841], [9.015, 0.288, 18.137], [1.027, 1.953, 16.288], [3.879, 0.682, 15.13], [10.113, 2.152, 12.311], [9.098, 7.983, 17.352], [3.101, 1.31, 17.068], [4.842, 2.772, 14.621], [5.12, 6.233, 14.126], [7.321, 8.52, 11.426], [10.342, 1.307, 20.132], [2.364, 9.503, 14.576], [6.544, 4.228, 17.316], [3.404, 7.682, 17.522], [10.212, 2.357, 18.037], [10.488, 6.524, 19.782], [8.806, 0.594, 13.729], [1.366, 0.664, 18.36], [6.785, 1.231, 19.688]]}, "notes_on_the_results": {"known_limit": "Where our DFT code holds a lanthanide's 4f shell in the core, it uses pslibrary's PAW files with an added f projector. That projector was set by agreement with VASP, so a repeat in VASP isn't wholly independent. "}, "run_times": ["melt and quench of 2 cells with the learned potential PET-MAD, 64 runs (174 atoms): 2,714 to 5,619 s each on 4 vCPUs (AMD EPYC, Intel Xeon).", "r²SCAN relaxation in our DFT code, 128 runs (174 atoms): 144 to 793 s each on 16 vCPUs (AMD EPYC, Intel Xeon).", "HSE06 single point in our DFT code, 4 runs (174 atoms): 538 to 1,112 s each on 16 vCPUs (AMD EPYC, Intel Xeon)."]}